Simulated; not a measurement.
{"formula": "La4Pd12Si", "space_group": "Im-3m", "property": "relaxed structure and formation energy", "method": {"name": "r²SCAN", "program": "dft", "known_error": "On alloys and other crystals with few anions or none in our tests, it missed measured formation enthalpies by 0.05 eV per atom and volumes by 1.5% on average. Its competing phases and elements may have used any of our builds. Put on one zero, their energies agreed within 0.13 meV per atom in nine of ten, but about one magnetic run in fifty ended in another state."}, "notes": ["A learned potential took the relaxation's first steps, and DFT finished it. No distortion of lower symmetry was looked for, except any that an order of spins or orbitals brings, so the crystal may be unstable against one.", "The hull is built from a list of measured and predicted phases of these elements, in the same method. Most of those were relaxed by a learned potential and then loosely by DFT, which in a few left the potential's cell as it was.", "In our tests the cohesive energies of 22 transition metals missed by 0.4 eV per atom on average, and a compound carries its elements' errors in proportion.", "The states at the Fermi level are averaged over about 0.1 eV.", "A label such as Pd1 counts that element's sites, in the structure's order.", "The formation energy is relative to double hcp La, fcc Pd (ferromagnetic in r²SCAN, unlike the real metal; the moments lower that metal by about 10 meV per Pd atom) and diamond Si.", "Our list of phases has no other structure of this formula, so none was compared."], "values": {"formation_energy_eV_per_atom": -0.882, "energy_above_hull_meV_per_atom": 0, "cohesive_energy_eV_per_atom": 4.98, "band_gap_eV": 0.0, "states_at_fermi_level_per_eV_per_atom": 0.26, "unenhanced_sommerfeld_coefficient_mJ_per_K2_per_mol_of_atoms": 0.61, "density_g_per_cm3": 9.8, "volume_Å3_per_atom": 18.54, "magnetic_order": "none", "dimensions_of_bonding": 3, "is_polar": false, "nearest_neighbours_Å": {"Pd–Si": 2.41, "Pd–Pd": 2.85, "La–Pd": 3.03}, "neighbours": {"La": "12 Pd (6 at 3.03 and 6 at 3.04 Å) [cuboctahedron]", "Pd1": "8 Pd (4 at 2.85 and 4 at 3.03 Å) and 4 La at 3.03 Å [cuboctahedron]", "Pd2": "1 Si at 2.41 Å, 4 Pd at 2.85 Å and 4 La at 3.04 Å", "Si": "6 Pd at 2.41 Å [octahedron]"}, "shortest_distances_of_other_pairs_Å": {"La–Si": 3.71}, "lowest_mixture_of_other_formulas": [{"formula": "La2Pd6Si", "space_group": "R-3m", "share_of_atoms": 0.529, "formation_energy_eV_per_atom": -0.899, "structure_is_by_analogy": true}, {"formula": "LaPd3", "space_group": "Pm-3m", "share_of_atoms": 0.471, "formation_energy_eV_per_atom": -0.82, "structure_is_from": "the Materials Project"}], "energy_above_that_mixture_meV_per_atom": -20}, "structure": {"cell": {"a": 8.574}, "sites": [["La", "8c", 0.25, 0.25, 0.25], ["Pd", "12d", 0.25, 0, 0.5], ["Pd", "12e", 0.2814, 0, 0], ["Si", "2a", 0, 0, 0]], "relaxed_in": "r²SCAN", "before_relaxation": {"source": "a guess, made by putting other elements into another crystal's structure, and relaxing or resizing it with learned potentials", "space_group": "Im-3m", "cell": {"a": 8.581}, "sites": [["La", "8c", 0.25, 0.25, 0.25], ["Pd", "12d", 0.25, 0, 0.5], ["Pd", "12e", 0.2811, 0, 0], ["Si", "2a", 0, 0, 0]]}}, "notes_on_the_results": {"notes": ["The relaxed crystal is itself among the listed phases, one built by analogy with a form of La₄Pd₁₂Sn.", "No lower state came from starting with parallel spins."]}, "run_times": {"relaxation_and_ground_state": ["The learned potential PET-MAD, first guess at the structure, which DFT may not use (17 atoms): 18 s on 4 vCPUs (AMD EPYC).", "r²SCAN single point, 4 runs (17 atoms): from 9 s (5×5×5 k-mesh, light settings) to 15 s (5×5×5 k-mesh, spin-polarised, light settings) on 4 vCPUs (AMD EPYC), summing to 48 s.", "r²SCAN single point (17 atoms, 9×9×9 k-mesh): 13 s on 16 vCPUs (AMD EPYC).", "r²SCAN relaxation (17 atoms, 5×5×5 k-mesh, 4 steps): 8 s on 16 vCPUs (AMD EPYC).", "r²SCAN single point with band energies (17 atoms, 6×6×6 k-mesh, bands at 47 k-points): 13 s on 16 vCPUs (AMD EPYC).", "Together these used 13 vCPU-minutes."]}}